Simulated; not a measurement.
{"formula": "LaTa2Ir2", "space_group": "I4/mmm", "property": "Bader charges", "method": {"name": "r²SCAN, with Bader's analysis of the density", "program": "our DFT code", "known_error": "In our tests on over 100 crystals, our DFT code's and VASP's mean charges of an element differed by 0.01 e in the median, and by about 0.3 e at most, in perchlorates, where our DFT code's match a calculation with all the electrons."}, "notes": ["A Bader charge is not an oxidation state: in a salt it's usually smaller, and in an alloy it also counts how the atoms share the space.", "Our own script averages the atoms' charges, and gives any maximum of the density on a bond between two like atoms of a non-metal or metalloid to those atoms.", "Electrons between the atoms, as in an electride, count as an atom's unless the density has a maximum there.", "The values leave out spin–orbit coupling."], "structure": {"cell": {"a": 4.458, "c": 10.697}, "sites": [["La", "2a", 0, 0, 0], ["Ta", "4d", 0, 0.5, 0.25], ["Ir", "4e", 0, 0, 0.3718]], "relaxed_in": "r²SCAN", "starting_structure": "a calculated one from the Open Quantum Materials Database"}, "values": {"mean_charges_e": {"La": 1.52, "Ta": 1.22, "Ir": -1.98}, "mean_basin_volumes_Å3": {"La": 21.7, "Ta": 15.6, "Ir": 26.7}}, "ground_state": {"method": "r²SCAN", "program": "our DFT code", "energy_above_hull_meV_per_atom": 0, "magnetic_order": "none"}, "run_times": {"this_property": ["Our DFT code, r²SCAN single point with Bader charges (5 atoms, 864 k-points): 15 s on 4 vCPUs (AMD EPYC)."]}}